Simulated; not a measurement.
{"property": "adsorption energy", "adsorbate": "H2", "adsorbate_name": "hydrogen", "adsorbate_formula": "H2", "surface": "Ru(0001), with a quarter layer of O in hcp hollows (2×2)", "series": ["Adsorption of light diatomic gases on Ru(0001), with a quarter layer of O in hcp hollows (2×2), changing the molecule", "Adsorption of H2 on metals with adsorbed O, changing the metal, with its usual cover of O", "Adsorption of H2 on the metals, nitrides and oxides that meet in selective deposition, changing the surface", "Adsorption of H2 on Ru(0001), changing how the surface is ended"], "definition": "The energy of the slab with one adsorbate, less those of the relaxed clean slab and the free adsorbate, so that a negative one means binding. It has no zero-point, thermal or spin–orbit term.", "method": "Plane-wave PAW DFT, with a dipole correction and Gaussian smearing of 0.2 eV, extrapolated to none. r²SCAN+rVV10 relaxed the slabs at a cutoff of 570 eV with a shifted 2×2 mesh, and their energies are single points with a shifted 3×3 mesh. rev-vdW-DF2, vdW-DF2 and RPBE each relaxed the lowest structure and its references again, with no search of its own (so a looser form may be lower in it) and with the slab scaled to its own lattice, at 510 eV (570 for vdW-DF2). The free adsorbate is in a box, at Γ with 0.01 eV of smearing. The DFT code's cutoffs are the middle of a smooth edge, and its single points have its search for lower electronic states. The slab's runs have no spin.", "slab": "The slab was cut from the bulk crystal, with 4 atomic layers. The lowest 2 are held at the bulk's places. Its cell has 64 Ru and 4 O, and one adsorbate on one side, which is 0.99 per nm².", "search": "The learned potential PET-MAD with D3 and another learned potential proposed poses from 208 starts and 24 further moves. DFT took a few steps in 8 trials, and went on to relax 2. The search was for the whole molecule, and didn't look for its reactions, whose products may lie much lower. Starts were put in contact, so a barrier may lie between the gas and a structure here.", "known_errors": "This sort of face wasn't checked against measurements. On others r²SCAN+rVV10 mostly bound small adsorbates too strongly, with mean errors of 23% for atoms, radicals and CO on bare metals, 31% for other molecules there and 41% on bare conducting compounds. Against the RPA on its own structures, on Cu, Ru, Mo and TiN, r²SCAN+rVV10 bound molecules more strongly by 0.42 eV on average (44%, in 38 cases), and atoms and radicals by 0.45 eV (12%, in 17). rev-vdW-DF2 did so by 21% and 13%. In 70 random cases, two searches that were at least as thorough as this one differed by over 0.05 eV in five (by up to 1.2 eV, or about 50%), and in a sixth only one of them found a minimum with the molecule whole. So a lower structure is missed in a few per cent or more. In 25 cases, 1.3 to 2 times the area moved the energy by 0.02 eV on average (1%), and 0.19 at most. On ten metallic faces two more held layers moved CO's and O's energies by 0.06 eV on average (2%), and by 0.13 at most.", "doubts": ["Some of these results are doubtful; see the notes after them."], "adsorption_energy_eV": {"r²SCAN+rVV10": -0.7, "rev-vdW-DF2": -0.55, "vdW-DF2": -0.21, "RPBE": -0.29}, "agreement": "The 4 functionals agree on the sign. They span 0.49 eV, or 70% of r²SCAN+rVV10's value.", "in_r²SCAN+rVV10": {"geometry": {"about": "A bond here is a distance within 0.4 Å of the sum of two covalent radii, or 0.3 Å with H.", "binding": "2 of its H are each bonded to 1 Ru of the surface.", "bonds_to_the_surface": {"adsorbate H to surface Ru": {"ang": [1.75, 1.75], "bond_index_ICOBI": [0.24, 0.25]}}, "height_of_its_lowest_H_over_the_outermost_O_ang": 0.5, "its_most_changed_bonds_free_and_adsorbed_ang": {"H–H": [[0.741, 0.877]]}, "largest_move_in_the_slab_but_for_H_ang": {"Ru": 0.06}, "shortest_distance_to_its_periodic_images_ang": 10.04}, "parts_of_the_energy_eV": {"straining_the_slab": 0.05, "straining_the_adsorbate": 0.26, "joining_the_two_in_those_shapes": -1.01}, "rVV10's_term_within_the_whole_eV": -0.09, "bader_charges_e": {"net_on_the_adsorbate's_atoms": -0.02, "at_its_closest_bonds_before_and_after": {"adsorbate H": [0.0, 0.0], "surface Ru": [-0.01, 0.02]}}, "dipole_of_the_free_adsorbate_debye": 0.0, "work_function_clean_and_covered_eV": [5.29, 5.13], "d_band_centre_of_the_clean_site_from_the_fermi_level_eV": {"Ru": -1.64}, "vibrations": {"about": "Harmonic and unscaled. The slab is fixed. Modes against the surface are rough, and those under 100 cm⁻¹ aren't listed.", "free_per_cm": [4434], "adsorbed_per_cm": [2639, 1692, 909, 414, 351, 147], "change_of_zero_point_energy_on_adsorption_eV": 0.11}, "structure": {"about": "In Å, from the slab's nearest atom, with z along the outward normal.", "cell_ang": [[10.788, 0.0, 0.0], [-5.394, 9.343, 0.0], [0.0, 0.0, 24.0]], "adsorbate": ["H -0.47 0.27 1.67", "H 0.29 -0.17 1.72"], "nearest_atoms_of_the_slab": ["Ru 0.00 0.00 0.00", "Ru -2.71 0.09 0.03", "Ru -1.43 2.31 0.03", "O 2.71 -1.56 1.16", "O 0.00 3.13 1.16", "O -2.71 -1.56 1.16", "Ru 2.70 0.09 0.04", "Ru 1.27 -2.38 0.04", "Ru 1.43 2.30 0.03", "Ru -1.28 -2.39 0.03", "Ru -1.39 0.80 -2.07"]}}, "as_the_other_functionals_relaxed_it": {"rev-vdW-DF2": {"lattice_longer_by_percent": 0.5, "bond_from_its_H_to_Ru_ang": 1.78}, "vdW-DF2": {"lattice_longer_by_percent": 3.6, "bond_from_its_H_to_Ru_ang": 1.94}, "RPBE": {"lattice_longer_by_percent": 1.4, "bond_from_its_H_to_Ru_ang": 1.78}}, "orbital_levels_from_the_vacuum_eV": {"about": "An empty level within 1.2 eV of the vacuum is left out.", "r²SCAN+rVV10": {"free_adsorbate": {"highest_filled": -10.78}}}, "notes_on_the_results": {"doubts": ["It counts as whole, but has 1 H–H bond stretched by over 18%, and so has gone part of the way to a reaction."]}, "runs_below": "They are those on the slab with its adsorbate, and any that ran out of memory. The references' had like inputs, and are left out with their warnings. The first steps were stopped after six on purpose, which the DFT code can call a failure.", "run_times": ["relaxations with a learned potential, and not DFT (70 atoms): 12 s on one shared H100.", "search for poses with the learned potential PET-MAD-S 1.6.0 and D3 (70 atoms): 593 s on 16 vCPUs (AMD EPYC).", "r²SCAN+rVV10 first steps from several poses in the DFT code, 2 runs (70 atoms): 719 to 857 s each on 8 vCPUs (AMD EPYC).", "r²SCAN+rVV10 relaxation (70 atoms): 476 s on 8 vCPUs (AMD EPYC).", "r²SCAN+rVV10 forces at displaced structures, for vibrations, in the DFT code (70 atoms): 814 s on 8 vCPUs (AMD EPYC).", "r²SCAN+rVV10 single point (70 atoms): 637 s on 8 vCPUs (AMD EPYC).", "rev-vdW-DF2 relaxation (70 atoms): 119 s on 8 vCPUs (AMD EPYC).", "rev-vdW-DF2 single point (70 atoms): 73 s on 8 vCPUs (AMD EPYC).", "vdW-DF2 relaxation (70 atoms): 175 s on 8 vCPUs (AMD EPYC).", "vdW-DF2 single point (70 atoms): 93 s on 8 vCPUs (AMD EPYC).", "RPBE relaxation (70 atoms): 130 s on 8 vCPUs (AMD EPYC).", "RPBE single point (70 atoms): 111 s on 8 vCPUs (AMD EPYC)."]}